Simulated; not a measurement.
{"formula": "Tl3CeBi2S6", "space_group": "C2/m", "property": "a calculation that gave no result", "of": {"calculation": "an absorption spectrum", "settings": {"gap": "HSE06", "wavelength": 589, "thickness": 500}}, "method": {"name": "an absorption spectrum, for the crystal as relaxed in r²SCAN+rVV10", "program": "dft"}, "notes": ["The remaining notes are on the crystal's structure and ground state.", "r²SCAN leaves the 4f electron of trivalent Ce at the Fermi level, which can make an insulator a metal. A partly filled 4f shell has several states in r²SCAN, and a calculation can end in one that is up to 0.1 eV per atom above the lowest.", "The ground state leaves out spin–orbit coupling, which may narrow or close its gap.", "Beside the open 4f shell of trivalent Ce, Eu or Yb, the gap in r²SCAN+rVV10 usually opens at the 4f levels, and was 4 to 8 times too narrow in our tests on five oxides.", "With spin–orbit coupling a gap in r²SCAN+rVV10 is usually too narrow, so it needn't be nearer the real one than the gap without.", "r²SCAN+rVV10 can choose the wrong magnetic order, or give one to a crystal that really has none."], "caution": "The crystal's structure or ground state is in some doubt; see the notes after the results.", "structure": {"cell": {"a": 7.154, "b": 12.386, "c": 7.745, "beta": 107.92}, "sites": [["Tl", "2a", 0, 0, 0], ["Tl", "4g", 0, 0.3339, 0], ["Ce", "2d", 0, 0.5, 0.5], ["Bi", "4h", 0, 0.1664, 0.5], ["S", "4i", 0.2334, 0, 0.7086], ["S", "8j", 0.2384, 0.3322, 0.711]], "relaxed_in": "r²SCAN+rVV10", "starting_structure": "a calculated one from the Alexandria database"}, "ground_state": {"method": "r²SCAN+rVV10", "program": "dft", "energy_above_hull_meV_per_atom": 0, "magnetic_order": "ferromagnetic", "kind_of_order_is_decided_in_this_method": false}, "notes_on_the_results": {"notes": ["The electrons settled in another state when the spectrum was calculated.", "The remaining notes are on the crystal's structure and ground state.", "The magnetic order is undecided, since the lowest states are too close to rank with confidence. The spins lie 7.2 Å or more apart and hardly couple, so they would be paramagnetic at all but the lowest temperatures."]}, "run_times": {"this_calculation": ["r²SCAN+rVV10 single point with independent-particle optics (12 atoms, 162 k-points, 1 k-point for the optics, 28 empty bands, spin-polarised): 47 s on 16 vCPUs (AMD EPYC)."]}}